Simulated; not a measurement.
{"formula": "Sr2Sb2S5", "space_group": "P2_1/c", "property": "relaxed structure and formation energy", "method": {"name": "r²SCAN+rVV10", "program": "dft"}, "notes": ["A learned potential took the relaxation's first steps, and DFT finished it. No distortion of lower symmetry was looked for, except any that an order of spins or orbitals brings, so the crystal may be unstable against one.", "The values with spin–orbit coupling rest on a further run, with no atom moved. All the others leave it out.", "The hull is built from a list of measured and predicted phases of these elements, in the same method. Most of those were relaxed by a learned potential and then loosely by DFT, which in a few left the potential's cell as it was.", "A label such as Sr1 counts that element's sites, in the structure's order.", "The formation energy is relative to fcc Sr (ferromagnetic in r²SCAN+rVV10, unlike the real metal; the moments lower that metal by about 8 meV per Sr atom), rhombohedral Sb and orthorhombic S₈.", "Our list of phases has no other structure of this formula, so none was compared.", "The gap in r²SCAN+rVV10 is typically 20 to 30% too narrow, by our tests."], "structure": {"cell": {"a": 15.493, "b": 5.901, "c": 11.742, "beta": 110.46}, "sites": [["Sr", "4e", 0.1057, 0.1983, 0.3127], ["Sr", "4e", 0.3351, 0.2208, 0.1682], ["Sb", "4e", 0.1307, 0.7478, 0.5741], ["Sb", "4e", 0.3876, 0.6497, 0.9548], ["S", "4e", 0.1011, 0.7006, 0.2652], ["S", "4e", 0.1221, 0.1668, 0.0664], ["S", "4e", 0.2991, 0.7221, 0.1581], ["S", "4e", 0.3073, 0.2089, 0.4063], ["S", "4e", 0.4998, 0.0173, 0.6479]], "relaxed_in": "r²SCAN+rVV10", "before_relaxation": {"source": "a guess, made by putting other elements into another crystal's structure, and relaxing or resizing it with learned potentials", "space_group": "P2_1/c", "cell": {"a": 15.679, "b": 5.94, "c": 11.877, "beta": 110.58}, "sites": [["Sr", "4e", 0.1062, 0.2163, 0.3127], ["Sr", "4e", 0.3354, 0.2313, 0.1695], ["Sb", "4e", 0.1337, 0.7379, 0.5811], ["Sb", "4e", 0.3869, 0.6433, 0.946], ["S", "4e", 0.0995, 0.7176, 0.2675], ["S", "4e", 0.1259, 0.1762, 0.07], ["S", "4e", 0.3003, 0.7322, 0.1662], ["S", "4e", 0.3077, 0.214, 0.4074], ["S", "4e", 0.4995, 0.0071, 0.6459]]}}, "values": {"formation_energy_eV_per_atom": -1.311, "energy_above_hull_meV_per_atom": 2, "cohesive_energy_eV_per_atom": 4.07, "band_gap_eV": 2.21, "gap_is_direct": true, "least_direct_gap_eV": 2.21, "density_g_per_cm3": 3.82, "volume_Å3_per_atom": 27.94, "magnetic_order": "none", "formation_energy_with_spin_orbit_eV_per_atom": -1.306, "band_gap_with_spin_orbit_eV": 2.16, "least_direct_gap_with_spin_orbit_eV": 2.18, "dimensions_of_bonding": 3, "is_polar": false, "nearest_neighbours_Å": {"Sb–S": 2.42, "Sr–S": 2.93}, "neighbours": {"Sr1": "6 S at 2.93 to 3.01 Å [SrS₆ octahedron, angles 76 to 116°]", "Sr2": "7 S at 2.97 to 3.11 Å", "Sb1": "3 S (2 at 2.45 and 1 at 2.46 Å) [SbS₃ trigonal pyramid]", "Sb2": "4 S (3 at 2.42 to 2.57 and 1 at 3.17 Å) [SbS₃ trigonal pyramid; 1 more S at 3.35 Å]", "S1, S2 and S4": "1 Sb at 2.42 to 2.46 Å and 3 Sr at 2.93 to 3.11 Å", "S3": "2 Sb at 2.45 and 3.17 Å and 2 Sr at 2.99 and 3.01 Å", "S5": "2 Sb at 2.53 and 2.57 Å (94° apart) and 2 Sr at 3.05 and 3.06 Å"}, "shortest_distances_of_other_pairs_Å": {"Sb–Sb": 3.71, "Sr–Sb": 3.84}, "lowest_mixture_of_other_formulas": [{"formula": "Sr3Sb4S9", "space_group": "Pna2_1", "share_of_atoms": 0.889, "formation_energy_eV_per_atom": -1.166, "structure_is_from": "the Materials Project"}, {"formula": "SrS", "space_group": "Fm-3m", "share_of_atoms": 0.111, "formation_energy_eV_per_atom": -2.489, "structure_is_from": "the Materials Project"}], "energy_above_that_mixture_meV_per_atom": 2}, "notes_on_the_results": {"notes": ["Through its 6 S, Sr1 shares edges with 4 Sr and 1 Sb, and corners with 4 Sr (Sr–S–Sr 159°) and 4 Sb. Through its 7 S, Sr2 shares a face with 1 Sb, edges with 2 Sr and 2 Sb, and corners with 6 Sr and 4 Sb. Through its 3 S, Sb1 shares edges with 2 Sr, and corners with 4 Sr and 1 Sb (Sb–S–Sb 113°). Through its 4 S, Sb2 shares a face with 1 Sr, edges with 1 Sr and 1 Sb, and corners with 4 Sr and 1 Sb (Sb–S–Sb 113°).", "The relaxed crystal is itself among the listed phases, one built by analogy with a form of Ca₂Sb₂S₅.", "No moments survive from a start with parallel spins.", "The band gap is direct, at the zone-boundary point k = (0.5, 0.5, 0). The valence bands are as high at the zone-boundary point k = (0, 0.5, 0), to within 0.01 eV. Here k is in the reciprocal axes of the conventional cell."], "on_the_method": {"known_error": "On compounds with a large volume per atom in our tests, it missed measured formation enthalpies by 0.06 eV per atom and volumes by 1.7% on average. Its competing phases and elements may have used any of our builds. Put on one zero, their energies agreed within 0.13 meV per atom in nine of ten, but about one magnetic run in fifty ended in another state."}}, "run_times": {"relaxation_and_ground_state": ["The learned potential PET-MAD, first guess at the structure, which DFT may not use (36 atoms): 20 s on 4 vCPUs (AMD EPYC).", "r²SCAN+rVV10 single point, 2 runs (36 atoms): 15 s (12 k-points, spin-polarised) and 20 s (50 k-points) on 16 vCPUs (AMD EPYC).", "r²SCAN+rVV10 single point (36 atoms, 8 k-points): 22 s on 4 vCPUs (AMD EPYC).", "r²SCAN+rVV10 relaxation (36 atoms, 12 k-points, 8 steps): 33 s on 16 vCPUs (AMD EPYC).", "r²SCAN+rVV10 single point with band energies, 4 runs (36 atoms, 12 k-points): from 16 s (bands at 10 k-points) to 43 s (bands at 57 k-points) on 16 vCPUs (AMD EPYC), summing to 1.7 min.", "r²SCAN+rVV10+SOC single point with band energies (36 atoms, 8 k-points, bands at 9 k-points): 33 s on 16 vCPUs (AMD EPYC).", "Together these used 57 vCPU-minutes."]}}